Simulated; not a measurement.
{"formula": "AlVO3", "space_group": "P-1", "property": "orbital make-up of the electronic states", "method": {"name": "r²SCAN+U (U = 1 eV on V), with Löwdin's projections of the states", "program": "our DFT code", "known_error": "In our tests on eleven compounds of Cr to Ni, VASP's U, which acts on other orbitals than our DFT code's, gave the d states 1 to 9 points more of the valence edge, in one made the lowest empty state another band's, and moved the d states' centre up by up to 0.4 eV and the anion's p down by up to 0.6 in the five where those were compared, while another choice of orbitals often changes a share by 10 to 60% of itself."}, "notes": ["Our DFT code projects the states on free atoms' orbitals, made orthogonal by Löwdin's method, and our own script averages over energy, so counts and shares are approximate.", "A shell's centre is the mean energy of the middle 80% of its filled states, over all its element's atoms, and its marks are the means around their 10% and 90% points. Its count includes its share of the bonds, so a formally empty shell has one too.", "What a shell has below the lowest energy that is counted, as in the 2s bands of N, O and F, is left out, so its count can be short.", "Energies are from the valence-band top, and states are counted down to −12 eV. A shell may have gaps between its marks, so its centre is a mean and needn't be a level. Weight in a distant band can pull a mark far out, and the centre too.", "The U lowers the filled states of the shell that it acts on and raises the empty ones, so these figures depend on its size.", "The shares of the highest filled and the lowest empty state are means over any states that are degenerate with them. Those within 0.3 eV can differ, since a flatter band nearby can outweigh that state.", "The rest of the states lies in shells that aren't named, such as most elements' outer s, or in no orbital, as between the atoms. Most metals' empty p shells aren't projected on, so their neighbours' counts and shares take in part of that weight.", "The remaining notes are on the crystal's structure and ground state.", "The crystal's structure is within 0.1 Å of space group R-3.", "In our tests on oxides, the gap in r²SCAN with a U missed measured ones by 0.5 eV on average, and was about as often too wide as too narrow.", "r²SCAN+U can choose the wrong magnetic order, or give one to a crystal that really has none.", "With a U, an order of the d orbitals can distort a crystal far more than it really does."], "caution": "The crystal's structure or ground state is in some doubt; see the notes after the results.", "structure": {"cell": {"a": 4.886, "b": 4.89, "c": 5.285, "alpha": 90.08, "beta": 116.94, "gamma": 119.83}, "sites": [["Al", "2i", 0.1996, 0.3505, 0.05], ["V", "2i", 0.2042, 0.8486, 0.5552], ["O", "2i", 0.0057, 0.058, 0.2398], ["O", "2i", 0.2865, 0.7311, 0.236], ["O", "2i", 0.3254, 0.5559, 0.763]], "relaxed_in": "r²SCAN+U (U = 1 eV on V)", "starting_structure": "a calculated one from the Materials Project"}, "values": {"filled_shells": {"Al 3p": {"electrons_per_atom": 0.6, "centre_eV": -5.63, "lower_mark_eV": -6.9, "upper_mark_eV": -3.2}, "V 3d": {"electrons_per_atom": 3.1, "centre_eV": -2.25, "lower_mark_eV": -6.3, "upper_mark_eV": -0.1}, "O 2p": {"electrons_per_atom": 5.1, "centre_eV": -4.39, "lower_mark_eV": -6.9, "upper_mark_eV": -2.6}}, "shares_within_0.3_eV_of_the_valence_band_top_percent": {"V 3d": 78, "O 2p": 19, "Al 3p": 1, "the rest": 2}, "shares_within_0.3_eV_of_the_conduction_band_bottom_percent": {"V 3d": 86, "O 2p": 11, "Al 3p": 1, "the rest": 2}, "shares_of_the_highest_filled_state_percent": {"V 3d": 72, "O 2p": 26, "Al 3p": 1, "the rest": 1}, "shares_of_the_lowest_empty_state_percent": {"V 3d": 87, "O 2p": 11, "Al 3p": 1, "the rest": 2}}, "ground_state": {"method": "r²SCAN+U", "program": "our DFT code", "energy_above_hull_meV_per_atom": 22, "magnetic_order": "antiferromagnetic", "kind_of_order_is_decided_in_this_method": false}, "notes_on_the_results": {"notes": ["The remaining notes are on the crystal's structure and ground state.", "The crystal's relaxation began in space group R-3 with 10 atoms in the primitive cell, and didn't keep that symmetry.", "Learned potentials relaxed some other structures of this formula and put them higher, and DFT didn't calculate them, so one may still be lower.", "The magnetic order is undecided, since the states that were compared may fill their orbitals differently.", "The electrons with a U may settle in several states, and this is the lowest that a search found in this cell."]}, "run_times": {"this_property": ["Our DFT code, r²SCAN+U single point with density of states (20 atoms, 100 k-points, 1,056-point k-mesh for the density of states, spin-polarised): 1.7 min on 16 vCPUs (AMD EPYC)."]}}